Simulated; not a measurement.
{"formula": "Ga2I3", "space_group": "P2_1/c", "property": "effective masses", "method": {"name": "r²SCAN+rVV10 without spin–orbit coupling or phonons, as the bare bands' conductivity masses, averaged over each edge's carriers at 300 K", "program": "The DFT code and BoltzTraP2 26.3.1", "known_error": "In our tests against HSE06 with spin–orbit coupling, r²SCAN's mean masses were 8% off for the electrons of 12 semiconductors and 13% off for the holes of nine, which were mostly too light."}, "notes": ["A carrier's mass is the harmonic mean over directions.", "The distance to the next band is the least at one k-point, among the states within 0.1 eV of the edge.", "Spin–orbit coupling on its heavy atoms can change the masses markedly.", "Coordinates of k are in the reciprocal axes of the conventional cell.", "The remaining notes are on the crystal's structure and ground state.", "The gap of a halide in r²SCAN+rVV10 is typically 25 to 35% too narrow, by our tests."], "values": {"electron_mass_mₑ": 2.5, "electron_masses_by_direction_mₑ": {"at 26° from the normal to the bc plane": 2.2, "along b": 2.5, "at 6° from [10−1]": 2.8}, "electron_density_of_states_mass_mₑ": 4.8, "effective_density_of_conduction_states_at_300_K_per_cm3": 2.7e+20, "conduction_bottom_at": "zone-boundary point k = (0, 0.5, 0.5)", "distance_to_the_next_conduction_band_eV": 0.0, "hole_mass_mₑ": 1.2, "hole_masses_by_direction_mₑ": {"along b": 0.83, "at 4° from [10−1]": 1.0, "at 24° from the normal to the bc plane": 4.4}, "hole_density_of_states_mass_mₑ": 2.2, "effective_density_of_valence_states_at_300_K_per_cm3": 8.3e+19, "valence_top_at": "near k = (0, 0.25, 0)", "distance_to_the_next_valence_band_eV": 0.0}, "structure": {"cell": {"a": 7.605, "b": 8.494, "c": 13.578, "beta": 123.12}, "sites": [["Ga", "4e", 0.1254, 0.0987, 0.0593], ["Ga", "4e", 0.2511, 0.6277, 0.2939], ["I", "4e", 0.0604, 0.6629, 0.9146], ["I", "4e", 0.3134, 0.2026, 0.9576], ["I", "4e", 0.4145, 0.5132, 0.7639]], "relaxed_in": "r²SCAN+rVV10", "starting_structure": "a calculated one from the Materials Project"}, "ground_state": {"method": "r²SCAN+rVV10", "program": "dft", "energy_above_hull_meV_per_atom": 9, "magnetic_order": "none"}, "notes_on_the_results": {"notes": ["Two bands meet at the conduction bottom, to within 5 meV."]}, "run_times": {"this_property": ["r²SCAN+rVV10 single point with band energies, 6 runs (20 atoms, 18 k-points): from 17 s (bands at 25 k-points) to 92 s (bands at 320 k-points) on 16 vCPUs, summing to 4.6 min.", "r²SCAN+rVV10 single point with band energies (20 atoms, 18 k-points, bands at 1 k-point): 27 s on 4 vCPUs (Intel Xeon).", "BoltzTraP2, band interpolation and Boltzmann transport (20 atoms, 8 bands, 685 irreducible k-points): 14 s on 4 vCPUs (AMD EPYC).", "Together these used 76 vCPU-minutes."]}}